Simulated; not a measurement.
{"material": "amorphous Ta₀.₉Si₀.₁O₂.₄₅ on monolayer MoTe₂", "family": "amorphous insulators on monolayer channels", "design": {"channel": "MoTe2", "host": "Ta", "guest": "Si", "share": 0.1, "nitrogen": 0}, "what": "one periodic stack of amorphous Ta₀.₉Si₀.₁O₂.₄₅ and monolayer MoTe₂, with two interfaces", "formula": "Mo12Ta36H8O102Si4Te24", "method": "A stack is periodic, with one perfect trigonal prismatic sheet of 12 formula units between the two faces of a film of the insulator. The film was melted and quenched alone by the learned potential PET-MAD, with every mass set to 25 u, and four hydrogens on each face, which extra anions balance (two H₂O in an oxide). Restraints kept it within 21 Å, the anions apart, and each hydrogen on an anion near its face. That potential, with D3's dispersion, laid the sheet on the film and set the stack's height. Then r²SCAN+rVV10 relaxed its atoms for up to about eight steps at Γ, and r²SCAN at one other k-point lined up the sheet and the film's middle by the potentials at their atoms. The insulator's edges are medians over 6 cells of the glass alone, which PET-MAD quenched and r²SCAN relaxed. They are from PBE0 with 1/ε∞ of exact exchange, in one snapshot of PET-MAD's zero-point and 300 K vibrations. The sheet is cut from the 2H crystal, as r²SCAN+rVV10 relaxes that. Its edges are the free sheet's in HSE06, each moved as spin–orbit coupling moves r²SCAN's. The code is our DFT code, but for the crystal, the spin–orbit shifts and the glass's ε∞, which are VASP's.", "check_against_measurements": {"summary": "This method failed its check, against 20 barriers for holes by photoemission on MoS₂ and WS₂ of one or more layers. A change of insulator was 1.31 eV off (root mean square), where 0.5 was allowed and predicting no change gives 1.28. The values were 1.0 eV off, and the worst, one each of TiO₂ and ZnO, 2.5 eV. Three changes of channel on silica were 0.95 eV off, against 0.57. Six conduction edges by internal photoemission were from 0.4 eV too low to 1.4 eV too high. These figures are from before hydrogen was tethered to the anions in the melt. The channel's gap, which the barrier for electrons subtracts, is unchecked, as are the density, the permittivity and the bonds.", "properties": {}}, "caveats": ["The barriers rest on the dipoles of the film's faces, which the potential and the assumed amount of hydrogen set, and the standard errors leave that out. The potential feels no long-range field, and nothing keeps a film unpolarised. So a stack's barriers are for the film's middle, between faces whose own can differ by 2 eV. An insulator that is grown on a sheet may meet it quite differently, and its screening of the sheet's gap isn't included.", "A stack has a gap if r²SCAN gives it over 0.3 eV at its one k-point. The others are averaged in, and the mean is unsound if they are the majority.", "By our own rule, a cell is partly crystallised if its cations' strongest Bragg peak is over half a perfect crystal's. Glassy ones have 0.15 to 0.4 of it, and some lie between.", "The hybrid's gaps of these glasses can miss those of real films by about 2 eV either way. Silica's is 9.9 eV against a measured 8.9 (Afanas'ev and Stesmans, 2000).", "The quick quench leaves defects in some films, such as molecules of water, or silicon with under four anions."], "this_stack": {"electron_barrier_ev": 0.831, "hole_barrier_ev": 3.584, "r2scan_gap_at_one_k_point_ev": 1.319}, "mean_of_all_stacks": {"electron_barrier_ev": 0.47, "hole_barrier_ev": 3.946, "percent_with_a_gap": 93.75}, "partly_crystallised": false, "strongest_bragg_peak_of_the_cations": 0.175, "closest_pair_across_without_hydrogen": {"atoms": "Te–O", "angstrom": 3.1}, "hydrogens_on_no_anion": 0, "oxygens_with_two_or_more_hydrogens": 1, "silicons_with_under_four_anions": 0, "quench_ps": 14.1, "structure_from_learned_potential": {"lattice_angstrom": [[12.271, 0.0, 0.0], [-6.135, 10.627, 0.0], [0.0, 0.0, 27.706]], "sites_fractional": [["Mo", 0.1539, 0.652, 0.0749], ["Te", 0.8192, 0.3189, 0.0093], ["Te", 0.8203, 0.3188, 0.1393], ["Mo", 0.3203, 0.9856, 0.0748], ["Te", 0.9873, 0.6514, 0.0098], ["Te", 0.9871, 0.6527, 0.1398], ["Mo", 0.1547, 0.1526, 0.0743], ["Te", 0.8199, 0.8172, 0.0098], ["Te", 0.8184, 0.8147, 0.1374], ["Mo", 0.3191, 0.4832, 0.0756], ["Te", 0.9875, 0.1525, 0.0094], ["Te", 0.9885, 0.1548, 0.1379], ["Mo", 0.4877, 0.8189, 0.0751], ["Te", 0.1551, 0.4863, 0.0097], ["Te", 0.1522, 0.4843, 0.1396], ["Mo", 0.4867, 0.318, 0.0752], ["Te", 0.1543, 0.9855, 0.0095], ["Te", 0.1531, 0.9858, 0.1395], ["Mo", 0.6511, 0.6489, 0.0741], ["Te", 0.3212, 0.3191, 0.0098], ["Te", 0.3202, 0.3165, 0.1406], ["Mo", 0.8203, 0.9854, 0.074], ["Te", 0.4835, 0.6494, 0.0109], ["Te", 0.4869, 0.651, 0.1396], ["Mo", 0.654, 0.1517, 0.0745], ["Te", 0.321, 0.8187, 0.0102], ["Te", 0.3206, 0.8192, 0.1397], ["Mo", 0.82, 0.4855, 0.0748], ["Te", 0.4868, 0.1514, 0.0101], ["Te", 0.4871, 0.1513, 0.1395], ["Mo", 0.9879, 0.8185, 0.0742], ["Te", 0.6531, 0.484, 0.0096], ["Te", 0.6525, 0.4842, 0.1401], ["Mo", 0.9869, 0.3202, 0.0737], ["Te", 0.6531, 0.9846, 0.0096], ["Te", 0.6551, 0.9856, 0.1397], ["O", 0.0845, 0.7608, 0.3177], ["O", 0.7361, 0.7561, 0.8376], ["O", 0.7117, 0.5311, 0.7916], ["O", 0.3034, 0.9211, 0.5759], ["Ta", 0.5518, 0.6609, 0.8635], ["O", 0.3302, 0.6983, 0.7398], ["Si", 0.9548, 0.3094, 0.4528], ["O", 0.0316, 0.8811, 0.4015], ["O", 0.7417, 0.349, 0.718], ["O", 0.9627, 0.0266, 0.6293], ["O", 0.8718, 0.0405, 0.3058], ["O", 0.8324, 0.6702, 0.2956], ["O", 0.9852, 0.221, 0.6928], ["Ta", 0.3599, 0.3648, 0.7574], ["Ta", 0.2097, 0.5574, 0.6106], ["Ta", 0.9523, 0.8067, 0.3371], ["Ta", 0.9509, 0.4448, 0.8282], ["O", 0.5602, 0.2207, 0.4296], ["Ta", 0.7058, 0.3745, 0.4525], ["O", 0.0528, 0.0069, 0.7246], ["Si", 0.783, 0.0349, 0.4884], ["O", 0.6174, 0.7585, 0.5485], ["O", 0.4162, 0.1067, 0.5131], ["O", 0.4801, 0.2569, 0.2442], ["O", 0.3641, 0.5033, 0.4048], ["O", 0.8078, 0.435, 0.8528], ["Ta", 0.7036, 0.6879, 0.5173], ["O", 0.0728, 0.4574, 0.8757], ["O", 0.4084, 0.8825, 0.4815], ["O", 0.3974, 0.2166, 0.3513], ["O", 0.6166, 0.9674, 0.272], ["O", 0.8446, 0.0113, 0.5343], ["Ta", 0.2058, 0.4593, 0.375], ["Ta", 0.7737, 0.7019, 0.7813], ["Ta", 0.8169, 0.6878, 0.6178], ["Ta", 0.8043, 0.9777, 0.3704], ["O", 0.6796, 0.4539, 0.4005], ["O", 0.8355, 0.334, 0.4494], ["O", 0.5712, 0.4617, 0.3164], ["Ta", 0.5649, 0.7847, 0.6132], ["O", 0.7074, 0.579, 0.5619], ["O", 0.3941, 0.25, 0.7179], ["O", 0.8646, 0.2875, 0.794], ["O", 0.4829, 0.8555, 0.5748], ["O", 0.8548, 0.8131, 0.5644], ["Ta", 0.4812, 0.6851, 0.7361], ["O", 0.5764, 0.5253, 0.8688], ["O", 0.0976, 0.1844, 0.2609], ["Ta", 0.1008, 0.062, 0.4347], ["O", 0.7335, 0.9286, 0.4442], ["O", 0.7395, 0.0962, 0.357], ["O", 0.464, 0.7172, 0.4494], ["O", 0.4343, 0.2305, 0.6075], ["O", 0.0994, 0.178, 0.5531], ["O", 0.3444, 0.3035, 0.5234], ["O", 0.6199, 0.3607, 0.5116], ["O", 0.3202, 0.4951, 0.4945], ["O", 0.3885, 0.8351, 0.3239], ["O", 0.0201, 0.4905, 0.625], ["O", 0.4354, 0.5145, 0.7214], ["Ta", 0.2044, 0.7647, 0.3586], ["O", 0.0431, 0.3659, 0.405], ["Si", 0.9864, 0.0465, 0.2745], ["O", 0.0521, 0.3605, 0.4976], ["Ta", 0.6137, 0.3903, 0.8362], ["O", 0.6035, 0.246, 0.8041], ["Ta", 0.1883, 0.3296, 0.5158], ["O", 0.097, 0.7048, 0.7059], ["Ta", 0.5735, 0.997, 0.3353], ["O", 0.5638, 0.5835, 0.4742], ["O", 0.973, 0.6922, 0.59], ["O", 0.1031, 0.941, 0.5754], ["O", 0.6648, 0.7146, 0.74], ["O", 0.9421, 0.7935, 0.6676], ["Ta", 0.0704, 0.8514, 0.7134], ["O", 0.3925, 0.6456, 0.6176], ["Ta", 0.0893, 0.3806, 0.7219], ["Ta", 0.7376, 0.5257, 0.336], ["O", 0.9691, 0.0612, 0.3958], ["O", 0.1912, 0.6772, 0.5747], ["O", 0.5693, 0.3161, 0.8985], ["O", 0.8102, 0.8317, 0.3544], ["O", 0.1558, 0.2307, 0.456], ["Ta", 0.5321, 0.2849, 0.3037], ["O", 0.5788, 0.1084, 0.5803], ["O", 0.6214, 0.7844, 0.9131], ["Ta", 0.9574, 0.7081, 0.4462], ["O", 0.8353, 0.752, 0.4701], ["O", 0.1063, 0.7034, 0.4131], ["O", 0.1915, 0.4245, 0.5761], ["O", 0.5127, 0.7199, 0.8052], ["O", 0.4895, 0.0978, 0.6693], ["O", 0.5409, 0.7922, 0.6858], ["O", 0.219, 0.6104, 0.3529], ["O", 0.1154, 0.4427, 0.7874], ["O", 0.033, 0.988, 0.491], ["Ta", 0.8735, 0.4324, 0.6602], ["O", 0.9454, 0.7832, 0.766], ["Ta", 0.4577, 0.2561, 0.5404], ["O", 0.9738, 0.437, 0.7151], ["O", 0.0241, 0.5993, 0.7975], ["Ta", 0.4507, 0.9686, 0.5422], ["Ta", 0.9896, 0.9998, 0.5614], ["O", 0.0339, 0.9584, 0.3006], ["Ta", 0.4079, 0.1047, 0.3952], ["O", 0.4558, 0.341, 0.806], ["Ta", 0.5443, 0.8923, 0.4426], ["O", 0.8803, 0.6506, 0.3808], ["O", 0.2248, 0.9731, 0.6799], ["O", 0.7246, 0.3813, 0.309], ["O", 0.2064, 0.8652, 0.7718], ["O", 0.0839, 0.78, 0.4972], ["Si", 0.4308, 0.5718, 0.4563], ["O", 0.8785, 0.1586, 0.4591], ["O", 0.3211, 0.4538, 0.8079], ["O", 0.2017, 0.4908, 0.6783], ["O", 0.1886, 0.2839, 0.7374], ["O", 0.6839, 0.7205, 0.6341], ["Ta", 0.066, 0.1223, 0.6794], ["O", 0.8003, 0.5334, 0.6484], ["O", 0.3791, 0.5877, 0.8885], ["O", 0.5995, 0.8697, 0.3729], ["Ta", 0.1259, 0.7958, 0.5618], ["O", 0.7835, 0.2676, 0.6342], ["Ta", 0.3579, 0.1388, 0.6661], ["O", 0.8544, 0.5467, 0.4691], ["O", 0.5288, 0.1256, 0.3271], ["O", 0.6354, 0.0462, 0.8105], ["O", 0.2721, 0.0948, 0.4309], ["O", 0.5029, 0.9962, 0.4032], ["O", 0.9217, 0.9715, 0.2239], ["O", 0.1971, 0.3721, 0.3241], ["O", 0.6788, 0.1003, 0.7143], ["Ta", 0.6414, 0.1036, 0.6428], ["O", 0.2888, 0.9383, 0.3718], ["Ta", 0.239, 0.5269, 0.8446], ["O", 0.2577, 0.6771, 0.8274], ["O", 0.2203, 0.1808, 0.6508], ["O", 0.6405, 0.0155, 0.496], ["Ta", 0.7093, 0.2236, 0.7598], ["Ta", 0.1855, 0.7111, 0.7638], ["O", 0.6686, 0.9707, 0.6287], ["H", 0.1364, 0.2535, 0.2847], ["H", 0.7054, 0.9975, 0.2672], ["H", 0.3972, 0.7656, 0.3123], ["H", 0.8529, 0.9826, 0.2137], ["H", 0.6106, 0.9625, 0.7993], ["H", 0.5786, 0.0384, 0.836], ["H", 0.5605, 0.361, 0.9253], ["H", 0.7113, 0.8398, 0.9127]]}, "structure_after_r2scan": {"lattice_angstrom": [[12.271, 0.0, 0.0], [-6.135, 10.627, 0.0], [0.0, 0.0, 27.706]], "sites_fractional": [["Mo", 0.0946, 0.6148, 0.0765], ["Te", 0.7607, 0.2826, 0.0114], ["Te", 0.7609, 0.2821, 0.1418], ["Mo", 0.263, 0.9475, 0.0759], ["Te", 0.9285, 0.6146, 0.0115], ["Te", 0.9288, 0.6148, 0.1422], ["Mo", 0.0941, 0.1146, 0.0771], ["Te", 0.7626, 0.7816, 0.0135], ["Te", 0.759, 0.7795, 0.1399], ["Mo", 0.2611, 0.4472, 0.077], ["Te", 0.9283, 0.1159, 0.0117], ["Te", 0.9271, 0.1179, 0.141], ["Mo", 0.4274, 0.7803, 0.0765], ["Te", 0.0953, 0.4483, 0.0117], ["Te", 0.094, 0.4479, 0.1416], ["Mo", 0.4266, 0.2794, 0.0771], ["Te", 0.0953, 0.9485, 0.0118], ["Te", 0.0983, 0.9482, 0.1412], ["Mo", 0.5912, 0.6127, 0.0764], ["Te", 0.2606, 0.2805, 0.0121], ["Te", 0.2612, 0.2805, 0.1424], ["Mo", 0.7613, 0.9504, 0.0765], ["Te", 0.4257, 0.6131, 0.0116], ["Te", 0.4269, 0.6141, 0.142], ["Mo", 0.5943, 0.1162, 0.0767], ["Te", 0.2614, 0.7801, 0.0111], ["Te", 0.2615, 0.7812, 0.1414], ["Mo", 0.7621, 0.4491, 0.0769], ["Te", 0.4282, 0.115, 0.0113], ["Te", 0.427, 0.113, 0.1419], ["Mo", 0.9304, 0.7811, 0.0769], ["Te", 0.5934, 0.4468, 0.0128], ["Te", 0.5936, 0.4475, 0.1418], ["Mo", 0.927, 0.2827, 0.0761], ["Te", 0.5937, 0.9496, 0.0121], ["Te", 0.5939, 0.9485, 0.1413], ["O", 0.1053, 0.7697, 0.3192], ["O", 0.7518, 0.7716, 0.8364], ["O", 0.7291, 0.549, 0.7901], ["O", 0.3222, 0.9329, 0.5767], ["Ta", 0.5707, 0.6814, 0.8622], ["O", 0.3378, 0.7131, 0.7378], ["Si", 0.9708, 0.3155, 0.4508], ["O", 0.0495, 0.888, 0.4031], ["O", 0.7628, 0.3655, 0.7192], ["O", 0.9809, 0.0392, 0.6288], ["O", 0.8755, 0.0308, 0.3044], ["O", 0.8528, 0.6809, 0.2965], ["O", 0.0048, 0.2361, 0.6914], ["Ta", 0.3869, 0.3846, 0.7489], ["Ta", 0.2238, 0.5634, 0.6095], ["Ta", 0.9741, 0.8147, 0.3381], ["Ta", 0.961, 0.456, 0.8279], ["O", 0.5766, 0.2308, 0.4301], ["Ta", 0.7249, 0.3844, 0.4526], ["O", 0.0726, 0.0242, 0.7235], ["Si", 0.7978, 0.0423, 0.4884], ["O", 0.6332, 0.7671, 0.5487], ["O", 0.4341, 0.1144, 0.5121], ["O", 0.4927, 0.2642, 0.2472], ["O", 0.3792, 0.5072, 0.4037], ["O", 0.8176, 0.4504, 0.8516], ["Ta", 0.7182, 0.6971, 0.5168], ["O", 0.0891, 0.4807, 0.8732], ["O", 0.4249, 0.8893, 0.4823], ["O", 0.4101, 0.2255, 0.3534], ["O", 0.6269, 0.9844, 0.2709], ["O", 0.8599, 0.0209, 0.5347], ["Ta", 0.2213, 0.4628, 0.3726], ["Ta", 0.7886, 0.7184, 0.7801], ["Ta", 0.8322, 0.6971, 0.6175], ["Ta", 0.8182, 0.9788, 0.3695], ["O", 0.6964, 0.4646, 0.4018], ["O", 0.8535, 0.343, 0.4472], ["O", 0.5876, 0.4744, 0.3182], ["Ta", 0.5767, 0.7887, 0.615], ["O", 0.7206, 0.5884, 0.5617], ["O", 0.4185, 0.2637, 0.7143], ["O", 0.8682, 0.2942, 0.7958], ["O", 0.5002, 0.8648, 0.5759], ["O", 0.8709, 0.8228, 0.5641], ["Ta", 0.4845, 0.6803, 0.739], ["O", 0.5996, 0.5471, 0.8685], ["O", 0.094, 0.1798, 0.2568], ["Ta", 0.1157, 0.0687, 0.4342], ["O", 0.747, 0.933, 0.4453], ["O", 0.7591, 0.1062, 0.3565], ["O", 0.478, 0.7236, 0.4469], ["O", 0.4542, 0.2408, 0.6052], ["O", 0.1159, 0.1863, 0.5518], ["O", 0.3603, 0.3111, 0.5212], ["O", 0.6387, 0.3715, 0.5115], ["O", 0.3357, 0.5036, 0.4935], ["O", 0.4095, 0.8441, 0.3273], ["O", 0.0354, 0.498, 0.6252], ["O", 0.4703, 0.5261, 0.7099], ["Ta", 0.2243, 0.7716, 0.3601], ["O", 0.0593, 0.3695, 0.403], ["Si", 0.9918, 0.0403, 0.2728], ["O", 0.0672, 0.3677, 0.4959], ["Ta", 0.6283, 0.4119, 0.8366], ["O", 0.6075, 0.2674, 0.8006], ["Ta", 0.2036, 0.3374, 0.5143], ["O", 0.1037, 0.7153, 0.7034], ["Ta", 0.5943, 0.0115, 0.3355], ["O", 0.5796, 0.5928, 0.4729], ["O", 0.9888, 0.7022, 0.5897], ["O", 0.1203, 0.9515, 0.5752], ["O", 0.6705, 0.7235, 0.7415], ["O", 0.9555, 0.8073, 0.6662], ["Ta", 0.0851, 0.8666, 0.7123], ["O", 0.4061, 0.6478, 0.6133], ["Ta", 0.1091, 0.3921, 0.7216], ["Ta", 0.7541, 0.5369, 0.3369], ["O", 0.9832, 0.066, 0.3954], ["O", 0.2075, 0.6869, 0.5752], ["O", 0.578, 0.3285, 0.8961], ["O", 0.8273, 0.8331, 0.3577], ["O", 0.1708, 0.2384, 0.4549], ["Ta", 0.5459, 0.2964, 0.3059], ["O", 0.599, 0.1163, 0.5801], ["O", 0.6179, 0.7958, 0.9127], ["Ta", 0.9753, 0.716, 0.4471], ["O", 0.8538, 0.76, 0.4704], ["O", 0.1248, 0.7101, 0.4143], ["O", 0.2033, 0.4296, 0.575], ["O", 0.5318, 0.7475, 0.8052], ["O", 0.5016, 0.1023, 0.6677], ["O", 0.5367, 0.7811, 0.6855], ["O", 0.2347, 0.6156, 0.3522], ["O", 0.119, 0.4354, 0.7893], ["O", 0.0478, 0.9976, 0.4909], ["Ta", 0.8894, 0.4424, 0.6612], ["O", 0.9605, 0.8018, 0.7643], ["Ta", 0.4747, 0.2651, 0.5381], ["O", 0.995, 0.4506, 0.7154], ["O", 0.0359, 0.6063, 0.794], ["Ta", 0.4685, 0.9768, 0.5426], ["Ta", 0.0051, 0.0086, 0.5613], ["O", 0.0516, 0.9692, 0.3043], ["Ta", 0.4245, 0.1136, 0.3961], ["O", 0.4681, 0.3732, 0.804], ["Ta", 0.5604, 0.8997, 0.4426], ["O", 0.9001, 0.6573, 0.3818], ["O", 0.2386, 0.9845, 0.677], ["O", 0.7398, 0.3923, 0.3107], ["O", 0.2164, 0.8791, 0.7683], ["O", 0.1029, 0.7902, 0.4979], ["Si", 0.4456, 0.5786, 0.4546], ["O", 0.8924, 0.1647, 0.4581], ["O", 0.3521, 0.5166, 0.784], ["O", 0.222, 0.5034, 0.6776], ["O", 0.2109, 0.2974, 0.7344], ["O", 0.6994, 0.7301, 0.6342], ["Ta", 0.0866, 0.1384, 0.6779], ["O", 0.8171, 0.5447, 0.6486], ["O", 0.3886, 0.5803, 0.8788], ["O", 0.62, 0.8806, 0.3724], ["Ta", 0.1429, 0.8061, 0.5625], ["O", 0.7975, 0.278, 0.6355], ["Ta", 0.3744, 0.149, 0.6631], ["O", 0.8734, 0.5547, 0.4705], ["O", 0.5458, 0.1386, 0.3304], ["O", 0.6221, 0.0559, 0.8088], ["O", 0.2874, 0.1021, 0.432], ["O", 0.5231, 0.0068, 0.4041], ["O", 0.9311, 0.953, 0.2249], ["O", 0.212, 0.3764, 0.3214], ["O", 0.6914, 0.115, 0.7152], ["Ta", 0.6562, 0.1114, 0.6439], ["O", 0.3067, 0.9459, 0.3735], ["Ta", 0.2521, 0.5442, 0.8381], ["O", 0.2686, 0.6947, 0.8255], ["O", 0.2399, 0.195, 0.6483], ["O", 0.6558, 0.0239, 0.4962], ["Ta", 0.7161, 0.2361, 0.7613], ["Ta", 0.1963, 0.7238, 0.7604], ["O", 0.6787, 0.9742, 0.633], ["H", 0.1393, 0.2486, 0.28], ["H", 0.7108, 0.0185, 0.258], ["H", 0.4188, 0.7754, 0.3152], ["H", 0.8411, 0.897, 0.2245], ["H", 0.6034, 0.9718, 0.8002], ["H", 0.5688, 0.0494, 0.8355], ["H", 0.5783, 0.3602, 0.9282], ["H", 0.6819, 0.8119, 0.9372]]}, "definitions": "The barrier for holes is the channel's valence edge less the insulator's, and that for electrons is the insulator's conduction edge less the channel's. By our own rule, the glass's valence edge passes over one filled level for every 20 anions, which in oxides usually puts it 0.2 to 0.7 eV under the highest, and with nitrogen can put it further. Its conduction edge passes over up to as many empty levels that are spread over fewer than ten atoms.", "run_times": ["r²SCAN and HSE06 on the channel in our DFT code, 2 runs (3 to 12 atoms): 17 to 235 s each on 16 vCPUs (AMD EPYC, Intel Xeon).", "melt, quench and vibrations of the glass with PET-MAD, 6 runs (100 atoms): 1,555 to 1,980 s each on 4 vCPUs (AMD EPYC).", "r²SCAN relaxation of the glass in our DFT code, 6 runs (100 atoms): 198 to 371 s each on 16 vCPUs (AMD EPYC, Intel Xeon).", "levels of the glass in our DFT code, once with HSE06 and twice with dielectric-dependent PBE0, 6 runs (100 atoms): 230 to 503 s each on 16 vCPUs (AMD EPYC, Intel Xeon).", "melt and quench of the film with PET-MAD, 16 runs (150 atoms): 1,159 to 2,894 s each on 4 vCPUs (AMD EPYC, Intel Xeon).", "relaxation of the sheet on the film with PET-MAD and D3, 16 runs (186 atoms): 396 to 979 s each on 4 vCPUs (AMD EPYC, Intel Xeon).", "r²SCAN+rVV10 relaxation of the stack in our DFT code, 16 runs (186 atoms): 117 to 529 s each on 16 vCPUs (AMD EPYC, Intel Xeon)."]}